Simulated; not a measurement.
{"material": "perovskite SrTiO₃ with 1 Bi for Sr and 1 Sc for Ti in 8 formula units, with its cations in a quasi-random order, stress-free", "wanted": "its permittivity, soft modes and gap, as a capacitor's dielectric", "series": ["perovskite SrTiO₃ with 1 M for Sr and 1 Sc for Ti in 8 formula units, with its cations in a quasi-random order, stress-free: M changes", "perovskite SrTiO₃ with n times 1 Bi for Sr and 1 Sc for Ti, with its cations in a quasi-random order, stress-free: the share changes", "perovskite ATiO₃ with 1 Bi for A and 1 Sc for Ti in 8 formula units, with its cations in a quasi-random order, stress-free: A changes"], "method": "Plane-wave PAW DFT in VASP 6.6.1 (a patched build, r10 and r13), at 0 K and without spin, in a neutral periodic cell, Sr₇BiTi₇ScO₂₄. It has a cutoff of 600 eV, mostly the GW potentials, a correction for Pulay stress, and 8 k-points, moved a quarter of a step off Γ. Its cations' order is the one in that cell whose pair correlations are nearest to a random alloy's. The learned potential PET-MAD searched for distortions from 34 shaken starts, and PBEsol relaxed its lowest 3 minima and went on from the lowest. Each functional relaxed the atoms and the lattice itself, and went on downhill wherever a vibration at Γ was unstable, alone or with a strain, whose stiffness was taken from the learned potential. So only distortions with this cell's period were tried. Force constants are by central differences: along all 117 directions in PBEsol, and along the soft and polar ones (17 in r²SCAN+rVV10 and 17 in the LDA) in the others, with PBEsol's between the rest. Optical permittivities and Born charges are by perturbation theory, which VASP doesn't have for meta-GGAs. So each permittivity that is labelled r²SCAN+rVV10 has that functional's structure and forces, but PBEsol's optical part and Born charges on that structure. For fields of 1 MV/cm, the atoms are relaxed at fixed strain under the field's forces on their zero-field Born charges, with the symmetry that the field leaves. Gaps are on a finer mesh through Γ. A hybrid's is for the r²SCAN+rVV10 structure, as PBEsol's gap there plus the hybrid's change from it on a coarse mesh. The dielectric-dependent hybrid is PBE0 with its share of exact exchange set to 1 over PBEsol's mean optical permittivity there.", "definitions": "Permittivities are relative and at fixed strain, for one domain with classical ions at 0 K, and have no part from moving walls, hopping defects or carriers. a, b and c are the conventional axes of the ideal perovskite structure, as this cell deforms them. Where it shears them, values along a, b and c are along the three perpendicular directions that lie nearest to them. A mean is a third of the trace. A numerical range is for every force constant being 0.1 eV/Å² stiffer or softer, and a permittivity is given as over a value where a direction that carries a dipole is too flat to resolve. The permittivity between two fields is the change in electric displacement over the change in field, each applied to the relaxed cell. An axis's soft mode is the lowest transverse vibration that gives at least a tenth of the ions' permittivity along it, or else the one that gives most. Where several give about a tenth, a slight change in the forces can change which that is. A negative frequency is an imaginary one. A polar distortion is one that allows a polarisation which the ions on their ideal sites wouldn't, and may be only a dopant's off-centring. Shifts are from the nearest ideal sites, less the anions' mean shift. Their polarisation has no part from the electrons, and includes that of the atoms that move around a dopant or vacancy, which isn't ferroelectricity. Space groups hold within 0.012 Å, and coordinations are Hoppe's effective ones. A cell's framework is the bonds of the cations on Ti's sites, up to 1.3 times each one's mean length. The cell counts as its phase while it keeps most of the ideal framework's bonds, gains few others, and keeps roughly its shape, so it may be tilted, distorted, or rebuilt around a dopant.", "known_errors": ["Against measurements, where the first method is judged by marks that were set beforehand. In these checks alone, a cell with any polar distortion counts as having a 1/ε of 0, since none of the measured crystals is ferroelectric.", "1/ε of titanates and KTaO₃ at room temperature, in r²SCAN+rVV10, PBEsol and the LDA: 5 values are off by a mean 46%, 61% and 32%, or with signs −43%, −61% and −12% (mark 20%). That misses. Scored again afterwards, with each polar cell's own permittivity: 5 values are off by a mean 36%, 42% and 32%, or with signs −33%, −41% and −12%.", "1/ε of rutile, titanates and BaZrO₃ under 50 K, in r²SCAN+rVV10, PBEsol and the LDA: 6 values are off by a mean 32%, 49% and 31%, or with signs −27%, −49% and −2.7% (mark 20%). That misses.", "1/ε between undoped oxides or their axes, in r²SCAN+rVV10, PBEsol and the LDA: 20 changes are off by 23%, 24% and 26% of their mean size (mark 50%); the sign is right in 20, 20 and 20 of 20 (mark 80%). That passes. Scored again afterwards, with each polar cell's own permittivity: 20 changes are off by 24%, 26% and 26% of their mean size; the sign is right in 20, 19 and 20 of 20.", "1/ε with doping or alloying, in rutile, perovskites and MgO, where Al in rutile has only a sign, in r²SCAN+rVV10, PBEsol and the LDA: 7 changes are off by 132%, 122% and 136% of their mean size (mark 50%); the sign is right in 8, 5 and 7 of 10 (mark 80%). That misses. Scored again afterwards, with each polar cell's own permittivity: 7 changes are off by 62%, 72% and 63% of their mean size; the sign is right in 8, 6 and 7 of 10.", "Whether a crystal, alloy or strained film is ferroelectric when cold, in r²SCAN+rVV10, PBEsol and the LDA: it's right in 17, 15 and 17 of 19 (mark 80%). That passes.", "SrTiO₃'s permittivity between ±1 MV/cm at room temperature, from a fit that is probably extrapolated, and which of two directions in rutile a field lowers more, in r²SCAN+rVV10, PBEsol and the LDA: 1 value is off by 39%, 54% and 17%, or with signs 39%, 54% and 17% (mark 30%); the sign is right in 1, 1 and 1 of 1 (mark 100%). That misses.", "Undoped oxides' soft modes at room temperature, in r²SCAN+rVV10, PBEsol and the LDA: 11 values are off by a mean 17%, 27% and 15%, or with signs −14%, −27% and −9% (mark 15%). That misses.", "Undoped oxides' lattice constants at room temperature, in r²SCAN+rVV10, PBEsol and the LDA: 12 values are off by a mean 0.2%, 0.3% and 1.2%, or with signs −0.2%, −0.3% and −1.2% (mark 0.5%). That passes.", "Undoped oxides' optical permittivity, which for the first method is PBEsol's on its structure, in r²SCAN+rVV10, PBEsol and the LDA: 7 values are off by a mean 15%, 16% and 15%, or with signs 15%, 16% and 15% (mark 10%). That misses.", "Undoped oxides' gaps, mostly optical ones, in HSE06, the dielectric-dependent hybrid, r²SCAN+rVV10, PBEsol and the LDA: 18 values are off by a mean 8%, 6%, 29%, 42% and 40%, or with signs −2.6%, 3.0%, −29%, −42% and −40% (mark 10%); 11 changes are off by 38%, 20%, 38%, 48% and 43% of their mean size (mark 50%); the sign is right in 10, 11, 10, 9 and 10 of 11 (mark 80%). That passes.", "Undoped SrTiO₃ is slightly ferroelectric here in r²SCAN+rVV10 and PBEsol, but not in the LDA, so a change that undoes this can raise its permittivity. The real crystal isn't polar even when cold, because of its ions' quantum motion, which is left out here.", "A ferroelectric cell's permittivity is that of one frozen domain. So a dopant or strain that makes it more polar can lower it here, and yet raise it at room temperature, by bringing the Curie point nearer. No such permittivity has a check against measurements.", "A finer k-mesh moved a soft mode's force constant by up to 0.1 eV/Å² in rutile, anatase and SrTiO₃, which is about 3% of a permittivity of 100, and 30% of one of 1,000. Equivalent axes can differ by as much. Four cases were repeated whole on finer meshes, which moved their gaps by under 1%.", "In the first 63 repeats in Quantum ESPRESSO, with other potentials, PBEsol's 1/ε differed by a median 3%. Soft crystals differed more: KTaO₃'s permittivity was about 330 here and 2,500 there, and BaO's 109 and 75.", "A doped cell is one arrangement, and not an average over them. So the arrangement, and the cell's shape, can decide the sign of a change, and of a trend with the share.", "The learned potential slightly favours polar forms. Of the first 135 cells that were searched again from another seed, two ended lower, by 1 and 4 meV per formula unit. "], "doubts": ["Some of these results are doubtful; see the notes after them."], "static_permittivity_along_a_b_c": {"r²SCAN+rVV10": [70.6, 70.6, 70.6], "PBEsol": [65.4, 65.4, 65.4], "LDA": [70.5, 70.5, 70.5]}, "mean_static_permittivity": {"r²SCAN+rVV10": 70.6, "PBEsol": 65.4, "LDA": 70.5}, "principal_static_permittivities": {"r²SCAN+rVV10": [42.8, 84.5, 84.5], "PBEsol": [44.5, 75.9, 75.9], "LDA": [52.3, 79.6, 79.6]}, "optical_permittivity_along_a_b_c": {"PBEsol on the r²SCAN+rVV10 structure": [5.84, 5.84, 5.84], "PBEsol": [5.83, 5.83, 5.83], "LDA": [5.97, 5.97, 5.97]}, "along c (the most polarisable axis in PBEsol)": {"static_permittivity's_numerical_range": {"r²SCAN+rVV10": [66.0, 78.4], "PBEsol": [62.3, 69.7], "LDA": [67.4, 74.6]}, "permittivity_between_fields_of_±1_MV_per_cm": {"r²SCAN+rVV10": 79.7, "PBEsol": 71.3, "LDA": 78.1}, "polarisation_gained_in_each_field_uC_per_cm2": {"r²SCAN+rVV10": [8.63, 5.31], "PBEsol": [7.43, 5.01], "LDA": [8.36, 5.29]}, "energy_stored_in_each_field_J_per_cm3": {"r²SCAN+rVV10": [4.89, 2.54], "PBEsol": [4.1, 2.41], "LDA": [4.68, 2.52]}}, "soft_mode_along_a_b_c_per_cm": {"r²SCAN+rVV10": [45, 45, 45], "PBEsol": [51, 51, 51], "LDA": [55, 55, 55]}, "its_share_of_the_ions'_permittivity": {"r²SCAN+rVV10": [0.23, 0.23, 0.23], "PBEsol": [0.15, 0.15, 0.15], "LDA": [0.13, 0.13, 0.13]}, "the_cell's_lowest_and_highest_optical_vibration_per_cm": {"PBEsol": [51, 802]}, "gap_eV": {"r²SCAN+rVV10": 2.8, "PBEsol": 2.44, "LDA": 2.34, "HSE06": 3.93, "dielectric-dependent hybrid": 3.96}, "dielectric-dependent_hybrid's_share_of_exact_exchange": 0.171, "space_group": {"r²SCAN+rVV10": "R3, whose arrangement is itself polar", "PBEsol": "R3, whose arrangement is itself polar", "LDA": "R3, whose arrangement is itself polar"}, "a_b_c_A": {"r²SCAN+rVV10": [3.926, 3.926, 3.926], "PBEsol": [3.92, 3.92, 3.92], "LDA": [3.88, 3.88, 3.88]}, "angles_deg": {"r²SCAN+rVV10": [89.9, 90.1, 90.1], "PBEsol": [89.9, 90.1, 90.1], "LDA": [90.0, 90.0, 90.0]}, "volume_per_formula_unit_A3": {"r²SCAN+rVV10": 60.5, "PBEsol": 60.23, "LDA": 58.41}, "mean_polar_shift_of_Ti_along_a_b_c_A": {"r²SCAN+rVV10": [0.082, -0.082, -0.082], "PBEsol": [0.086, -0.086, -0.086], "LDA": [0.071, -0.071, -0.071]}, "polarisation_of_the_ions'_shifts_by_formal_charges_uC_per_cm2": {"r²SCAN+rVV10": 25.2, "PBEsol": 26.5, "LDA": 23.4}, "mean_angle_at_the_anions_that_join_octahedra_deg": {"r²SCAN+rVV10": 165.2, "PBEsol": 164.2, "LDA": 164.3}, "what_explains_them_in_r²SCAN+rVV10": {"by_element": {"Sr": {"mean_bond_A": 2.709, "shortest_bond_A": 2.535, "coordination": 10.3, "largest_shift_A": 0.16, "mean_PBEsol_born_charge_along_a_b_c_e": [2.58, 2.58, 2.58]}, "Bi": {"mean_bond_A": 2.391, "shortest_bond_A": 2.284, "coordination": 5.7, "largest_shift_A": 0.49, "mean_PBEsol_born_charge_along_a_b_c_e": [4.52, 4.52, 4.52]}, "Ti": {"mean_bond_A": 1.942, "shortest_bond_A": 1.856, "coordination": 5.6, "largest_shift_A": 0.16, "mean_PBEsol_born_charge_along_a_b_c_e": [6.34, 6.34, 6.34]}, "Sc": {"mean_bond_A": 2.06, "shortest_bond_A": 2.016, "coordination": 5.9, "largest_shift_A": 0.13, "mean_PBEsol_born_charge_along_a_b_c_e": [4.66, 4.66, 4.66]}, "O": {"largest_shift_A": 0.35, "mean_PBEsol_born_charge_along_a_b_c_e": [-2.98, -2.98, -2.98]}}, "framework's_bonds": {"ideal": 48, "lost": 0, "new": 0}, "valence_edge": {"over_the_mean_potential_at_the_oxygen_cores_eV": 122.08, "elements'_shares": {"O": 0.97}}, "conduction_edge": {"over_the_mean_potential_at_the_oxygen_cores_eV": 124.88, "elements'_shares": {"Ti": 0.9, "O": 0.08}}}, "changes": {"from": "perovskite SrTiO₃, stress-free", "1000 over the mean static permittivity": {"r²SCAN+rVV10": 12.7, "PBEsol": 12.2, "LDA": 12.7, "methods_agree_on_the_sign": "yes"}, "the permittivity between fields of ±1 MV/cm along the most polarisable axis": {"r²SCAN+rVV10": -159.3, "PBEsol": -195.7, "LDA": -116.9, "methods_agree_on_the_sign": "yes"}, "the gap, in eV": {"r²SCAN+rVV10": 0.42, "PBEsol": 0.32, "LDA": 0.36, "HSE06": 0.44, "dielectric-dependent hybrid": 0.54, "methods_agree_on_the_sign": "yes"}}, "r²SCAN+rVV10_structure": {"cell_A": [[7.852, -0.008, -0.008], [-0.008, 7.852, 0.008], [-0.008, 0.008, 7.852]], "fractional_positions": {"Sr": "0.9989 0.9971 0.9870; 0.9954 0.4925 0.9912; 0.0029 0.4870 0.5011; 0.5088 0.0046 0.9925; 0.5130 0.0011 0.4971; 0.5069 0.4931 0.9931; 0.5075 0.4912 0.5046", "Bi": "0.0310 0.9690 0.4690", "Ti": "0.2588 0.2547 0.2419; 0.2547 0.2390 0.7448; 0.2581 0.7412 0.7547; 0.7610 0.2448 0.2453; 0.7574 0.2426 0.7426; 0.7453 0.7419 0.2412; 0.7552 0.7453 0.7390", "Sc": "0.2552 0.7448 0.2448", "O": "0.2557 0.2753 0.0040; 0.9944 0.2827 0.2445; 0.2041 0.0099 0.2390; 0.2373 0.2216 0.5056; 0.9964 0.2511 0.7645; 0.2555 0.0056 0.7827; 0.2162 0.7286 0.9915; 0.9901 0.7390 0.2959; 0.2714 0.4915 0.2838; 0.2610 0.7959 0.5099; 0.9944 0.7627 0.7216; 0.2430 0.5040 0.7245; 0.7397 0.2465 0.0038; 0.4960 0.2245 0.2570; 0.7784 0.0056 0.2627; 0.7489 0.2645 0.5036; 0.4962 0.2603 0.7465; 0.7355 0.0036 0.7511; 0.7755 0.7570 0.0040; 0.5085 0.7838 0.2286; 0.7247 0.5040 0.2443; 0.7173 0.7445 0.5056; 0.4960 0.7443 0.7753; 0.7535 0.5038 0.7603"}}, "notes_on_the_results": {"doubts": ["In r²SCAN+rVV10, PBEsol and the LDA the cell is polar, so its permittivity may be a frozen ferroelectric's, and far from that at room temperature."]}, "run_times": ["a search with the learned potential PET-MAD, 3 runs (20 to 40 atoms): 102 to 236 s each on 16 vCPUs (AMD EPYC, Intel Xeon).", "PBEsol relaxation in VASP, 4 runs (40 atoms): 355 to 1,189 s each on 32 vCPUs (AMD EPYC, Intel Xeon).", "PBEsol forces on displaced atoms in VASP, 5 runs (40 atoms): 1,195 to 1,601 s each on 32 vCPUs (AMD EPYC, Intel Xeon).", "r²SCAN+rVV10 relaxation in VASP (40 atoms): 1,489 s on 32 vCPUs (AMD EPYC).", "PBEsol permittivity and Born charges by perturbation theory in VASP, 2 runs (40 atoms): 2,336 to 2,569 s each on 32 vCPUs (AMD EPYC, Intel Xeon).", "r²SCAN+rVV10 forces on displaced atoms in VASP, 3 runs (40 atoms): 749 to 1,259 s each on 32 vCPUs (AMD EPYC).", "LDA relaxation in VASP (40 atoms): 664 s on 32 vCPUs (AMD EPYC).", "LDA forces on displaced atoms in VASP (40 atoms): 942 s on 32 vCPUs (Intel Xeon).", "r²SCAN+rVV10 relaxation under constant forces in VASP, 4 runs (40 atoms): 931 to 1,801 s each on 32 vCPUs (AMD EPYC, Intel Xeon).", "r²SCAN+rVV10 levels on a fine mesh in VASP (40 atoms): 1,092 s on 32 vCPUs (AMD EPYC).", "PBEsol relaxation under constant forces in VASP, 2 runs (40 atoms): 423 to 453 s each on 32 vCPUs (AMD EPYC, Intel Xeon).", "PBEsol levels on a fine mesh in VASP, 2 runs (40 atoms): 526 to 765 s each on 32 vCPUs (AMD EPYC).", "LDA permittivity and Born charges by perturbation theory in VASP (40 atoms): 1,766 s on 32 vCPUs (AMD EPYC).", "LDA relaxation under constant forces in VASP, 2 runs (40 atoms): 403 to 555 s each on 32 vCPUs (AMD EPYC).", "LDA levels on a fine mesh in VASP (40 atoms): 601 s on 32 vCPUs (Intel Xeon).", "HSE06 single point in VASP, 3 runs (20 to 40 atoms): 371 to 861 s each on 32 vCPUs (AMD EPYC).", "dielectric-dependent hybrid single point in VASP (40 atoms): 808 s on 32 vCPUs (AMD EPYC).", "PBEsol relaxation in VASP, 7 runs (20 atoms): 125 to 335 s each on 16 vCPUs (AMD EPYC, Intel Xeon).", "PBEsol forces on displaced atoms in VASP, 6 runs (20 atoms): 828 to 1,398 s each on 16 vCPUs (AMD EPYC, Intel Xeon).", "r²SCAN+rVV10 relaxation in VASP, 5 runs (20 atoms): 293 to 1,327 s each on 16 vCPUs (AMD EPYC, Intel Xeon).", "PBEsol permittivity and Born charges by perturbation theory in VASP, 3 runs (20 atoms): 1,178 to 1,308 s each on 16 vCPUs (AMD EPYC).", "r²SCAN+rVV10 forces on displaced atoms in VASP, 5 runs (20 atoms): 593 to 1,034 s each on 16 vCPUs (AMD EPYC, Intel Xeon).", "LDA relaxation in VASP, 5 runs (20 atoms): 139 to 856 s each on 16 vCPUs (AMD EPYC, Intel Xeon).", "LDA forces on displaced atoms in VASP, 5 runs (20 atoms): 135 to 638 s each on 16 vCPUs (AMD EPYC).", "PBEsol levels on a fine mesh in VASP, 2 runs (20 atoms): 176 to 255 s each on 16 vCPUs (AMD EPYC)."]}